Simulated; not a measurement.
{"formula": "LiMg4Os2H13", "space_group": "P6_3/mmc", "property": "quasiparticle band gap", "method": {"name": "G₀W₀ from r²SCAN, without phonons or spin–orbit coupling, but for the values that name the coupling", "program": "dft", "known_error": "In our tests on nine compounds of Fe, Co, Ni, Ru or Pt without moments, whose gaps are under 3 eV, G₀W₀ from r²SCAN missed the measured gap by 0.25 eV on average, and was usually too wide."}, "notes": ["For the gap with spin–orbit coupling, each band edge is moved as the coupling moves it in r²SCAN.", "Excitons absorb light below this gap: by some tens of meV in a covalent semiconductor, by up to several tenths of an eV in an oxide, and by 1 to 4 eV where molecular ions or separate groups, such as NO₂⁻ or VO₄³⁻, hold them.", "The DFT code gives the quasiparticle levels, and our own scripts extrapolate them in plane waves and k-points and interpolate them onto a denser mesh of k-points."], "caution": "Some of these results are doubtful; see the notes after them.", "values": {"band_gap_eV": 5.1, "gap_type": "indirect, but nearly direct", "valence_top_at": "K", "conduction_bottom_at": "M", "least_direct_gap_eV": 5.12, "least_direct_gap_at": "M", "numerical_error_eV": 0.08, "quasiparticle_weight_at_valence_top": 0.78, "quasiparticle_weight_at_conduction_bottom": 0.82, "gap_between_the_same_states_in_r²SCAN_eV": 3.79, "gap_between_the_same_states_with_bare_exchange_eV": 11.4, "band_gap_with_spin_orbit_eV": 4.97, "least_direct_gap_with_spin_orbit_eV": 4.99}, "structure": {"cell": {"a": 4.696, "c": 18.359}, "sites": [["Li", "2c", "1/3", "2/3", 0.25], ["Mg", "4e", 0, 0, 0.1493], ["Mg", "4f", "1/3", "2/3", 0.5525], ["Os", "4f", "1/3", "2/3", 0.1046], ["H", "2b", 0, 0, 0.25], ["H", "12k", 0.1648, 0.3296, 0.0514], ["H", "12k", 0.4992, 0.9984, 0.1604]], "relaxed_in": "r²SCAN", "starting_structure": "a calculated one from the Materials Project"}, "ground_state": {"method": "r²SCAN", "program": "dft", "energy_above_hull_meV_per_atom": 0, "band_gap_eV": 3.74, "band_gap_with_spin_orbit_eV": 3.61, "magnetic_order": "none"}, "notes_on_the_results": {"notes": ["Other k-points, in another valley or along a flat band, lie so near an edge in energy that whether the gap is direct is too close to tell. Taken at face value, the valence band is 0.02 eV lower at M than at K.", "In r²SCAN the valence-band top is at M, where G₀W₀'s band is too near its own top to tell which is higher.", "On 16 k-points, with the screening and the empty bands cut off at 100 eV, G₀W₀'s gap is an unconverged 4.97 eV. Extrapolating the mesh, from 9 and 16 points, changes that by −0.07 eV. Extrapolating the basis, by runs with harder PAW files and cutoffs of up to 260 eV on a coarser mesh, and by a remainder that is fitted to higher cutoffs in small cells, changes it by +0.20 eV. An edge lies between the mesh's points, where the correction is interpolated. The numerical error is about ±0.08 eV, mostly from the k-mesh."]}, "run_times": {"this_property": ["G₀W₀@r²SCAN quasiparticle energies with their ground state, 3 runs (40 atoms): from 52 s (4 k-points, 884 bands, 100 eV screening cutoff) to 77 s (4 k-points, 945 bands, 105 eV screening cutoff) on 4 vCPUs (Intel Xeon), summing to 3.3 min.", "G₀W₀@r²SCAN quasiparticle energies with their ground state, 2 runs (40 atoms): 10 s (16 k-points, 884 bands, 100 eV screening cutoff) and 48 s (4 k-points, 1,776 bands, 165 eV screening cutoff) on 16 vCPUs.", "G₀W₀@r²SCAN quasiparticle energies with their ground state (40 atoms, 4 k-points, 3,426 bands, 260 eV screening cutoff): 74 s on 60 vCPUs (Intel Xeon).", "r²SCAN single point with band energies, 2 runs (40 atoms, 50 k-points): 10 s (bands at 1 k-point) and 12 s (bands at 4 k-points) on 4 vCPUs (Intel Xeon).", "r²SCAN+SOC single point with band energies (40 atoms, 50 k-points, with a search for the band edges over many further k-points): 22 s on 16 vCPUs (Intel Xeon).", "Together these used 1.8 vCPU-hours."]}}